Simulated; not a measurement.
{"formula": "La2FePtSi4", "space_group": "Amm2", "property": "electric field gradients and quadrupole couplings", "method": {"name": "r²SCAN", "program": "dft", "known_error": "These runs use the DFT code's usual PAW data, as the ground state did."}, "notes": ["The gradients are for atoms at rest. Vzz is the tensor's principal value of largest size. A coupling is the size of eQVzz/h, for the isotope's tabulated quadrupole moment Q (Stone, IAEA, INDC(NDS)-0833, 2021). A site's number counts its element's sites in the structure's order.", "Spin–orbit coupling is left out, which can move the gradients at and beside Pt. In our tests it moved some heavy elements' by next to nothing, and Bi's in Bi₂Se₃ by over half.", "We haven't compared a gradient at Pt with measurement, so the known error doesn't cover it.", "The gradients are those of the magnetic state, whose order, uneven filling of the orbitals or slight distortion can give a site a gradient or an asymmetry that the structure's symmetry forbids. Where it makes a site's atoms differ, the largest is given. An NQR line leaves out the hyperfine field of that order, which would split it.", "The remaining notes are on the crystal's structure and ground state.", "r²SCAN puts the magnetic metals Cr, Fe and Co too low in energy beside many of their compounds, so one that has been made can seem unstable, most of all where that element is among its competing phases.", "r²SCAN can give a metal moments that are too large, or that the real one lacks, and can choose the wrong order."], "values": {"sites": {"La1": {"Vzz_1e21_V_per_m2": -3.52, "asymmetry": 0.64, "isotope": "139La", "quadrupole_coupling_size_MHz": 17.5, "highest_NQR_line_MHz": 3.59}, "La2": {"Vzz_1e21_V_per_m2": -3.04, "asymmetry": 0.63, "isotope": "139La", "quadrupole_coupling_size_MHz": 15.1, "highest_NQR_line_MHz": 3.11}, "Fe": {"Vzz_1e21_V_per_m2": 2.42, "asymmetry": 0.78}, "Pt": {"Vzz_1e21_V_per_m2": 2.58, "asymmetry": 0.53, "Vzz_axis": "along c"}, "Si1": {"Vzz_1e21_V_per_m2": -3.05, "asymmetry": 0.69}, "Si2": {"Vzz_1e21_V_per_m2": 3.63, "asymmetry": 0.05}, "Si3": {"Vzz_1e21_V_per_m2": 3.5, "asymmetry": 0.53}, "Si4": {"Vzz_1e21_V_per_m2": -3.56, "asymmetry": 0.55}}}, "structure": {"cell": {"a": 4.167, "b": 4.296, "c": 17.055}, "sites": [["La", "2a", 0, 0, 0], ["La", "2b", 0.5, 0, 0.2063], ["Fe", "2a", 0, 0, 0.3521], ["Pt", "2b", 0.5, 0, 0.8536], ["Si", "2a", 0, 0, 0.6382], ["Si", "2a", 0, 0, 0.7836], ["Si", "2b", 0.5, 0, 0.4208], ["Si", "2b", 0.5, 0, 0.5661]], "relaxed_in": "r²SCAN", "starting_structure": "a calculated one from the Open Quantum Materials Database"}, "ground_state": {"method": "r²SCAN", "program": "dft", "energy_above_hull_meV_per_atom": 88, "magnetic_order": "antiferromagnetic"}, "notes_on_the_results": {"notes": ["By Löwdin's projections in the DFT code, Pt's d orbitals hold 8.97 electrons, and dxy + dx²−y² − (dxz + dyz)/2 − dz² is −0.04, with z along the axis of Vzz. These counts move charge from anions to cations, so they compare only between sites with like neighbours, and to about 0.03 electron. A positive imbalance makes Vzz more positive, but uneven p orbitals, which aren't counted, often outweigh it.", "The gradient at Pt is what is left of large parts that cancel.", "At La1, La2, Fe, Si1, Si2, Si3 and Si4, a coarser mesh of k-points may change the gradient by up to a quarter, or by 0.04 × 10²¹ V/m² where it is small."]}, "run_times": {"this_property": ["r²SCAN single point with electric field gradients (16 atoms, 640 k-points, spin-polarised): 11 min on 16 vCPUs (Intel Xeon).", "r²SCAN single point with electric field gradients on a coarser k-mesh as a check (16 atoms, 288 k-points, spin-polarised): 2.0 min on 16 vCPUs (Intel Xeon).", "r²SCAN single point (16 atoms, 288 k-points, spin-polarised): 1.8 min on 16 vCPUs (AMD EPYC).", "Together these used 3.9 vCPU-hours."]}}